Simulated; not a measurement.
{"material": "amorphous Ge₄₉Ga₁₉Se₃₂", "family": "infrared chalcogenide glasses", "design": {"base": "Ge", "second": "Ga", "second_percent": 19, "third": "Se", "third_percent": 32, "fourth": null, "fourth_percent": 0}, "nominal_atomic_percent": {"Ga": 19.0, "Ge": 49.0, "Se": 32.0}, "method": "One cell of this glass, which learned potentials quenched from the melt and DFT then relaxed. One cell's values scatter about the glass's. The melts were cooled under a load, which was chosen to bring six trial glasses near their measured densities. So fast a quench leaves more disorder than a real glass has, and the composition may really crystallise or unmix. VASP then calculated the cells in r²SCAN+rVV10 at one k-point, without spin. A cell counts as relaxed if no force is over 0.15 eV/Å. A learned potential proposes how the ions follow a strain or a field, and directions in which it slides are pinned. That can leave one cell's modulus a fifth too high. The moduli are Voigt's averages, an upper bound. Neighbours are counted within 0.4 Å of the sum of their covalent radii but not across four-membered rings, and their means are over the atoms. The mean bond length averages each kind of bond's median. The formation energy is from the elements' crystals and molecules, whose runs had their own cutoff and k-meshes, with no correction. The electrons' responses are plain r²SCAN's. The spectrum is of independent electrons on a finer mesh, with the empty bands raised by HSE06's shift. Tauc's line is fitted where α is 100,000 to 400,000 per cm. The index is at 1550 nm, from that spectrum alone. The index leaves out the defects' absorption, below the Tauc gap or under 0.25 eV in r²SCAN. A nearly gapless cell's index can be a fifth from the others'.", "check_against_measurements": {"summary": "Against measurements on chalcogenide films and glasses, this method's mean error, and its root-mean-square error in a change, were: density 3% low and 4% (32 cases, and 1 with no value); Young's modulus 14% low and 20% (32 cases); index 7% high and 11% (18 cases); dielectric constant κ 4% high and 24% (8 cases, and 2 with no value); Tauc gap 22% low and 29% (27 cases). Over amorphous materials of all sorts, they were 1% high and 2% for 50 bond lengths, and 1% high and 13% for 53 coordination numbers. Between like materials the Tauc gap did no better than predicting no change. There were too few cases to judge dielectric constant κ. No formation energy or thermal conductivity was compared.", "properties": {"density": {"bar": "met", "least_change_taken_as_resolved": "10%"}, "Young's modulus": {"bar": "missed, with an error in a change of 20%, against a bar of 13% and 44% for predicting no change", "least_change_taken_as_resolved": "22%"}, "refractive index": {"bar": "missed, with an error in a change of 11%, against a bar of 3.5% and 22% for predicting no change", "least_change_taken_as_resolved": "13%"}, "mean bond length": {"bar": "missed, with an error in a change of 2.7% among films, against a bar of 2% and 22% for predicting no change", "least_change_taken_as_resolved": "4%"}, "mean coordination number": {"bar": "missed, with an error in a change of 13% (15% among films), against a bar of 10% and 69% for predicting no change", "least_change_taken_as_resolved": "17%"}}, "failed": {"Tauc gap, between like materials": "an error in a change of 29%, against a bar of 9% and 24% for predicting no change"}}, "atoms_in_the_cell": {"Ga": 20, "Ge": 51, "Se": 33}, "density_g_per_cm3": 5.021, "youngs_modulus_gpa": 57.254, "mean_coordination": 3.577, "mean_bond_length_angstrom": 2.479, "formation_energy_ev_per_atom": -0.143, "bulk_modulus_gpa": 39.533, "shear_modulus_gpa": 22.745, "failures": [], "structure_from_the_learned_potential": {"cubic_cell_side_angstrom": 13.675, "positions_angstrom": {"Ga": [[12.708, 6.384, 2.644], [0.664, 6.319, 6.368], [13.385, 10.394, 4.722], [9.25, 10.667, 5.041], [12.395, 4.13, 8.469], [2.652, 10.462, 7.028], [7.909, 11.553, 8.61], [8.904, 9.252, 12.265], [3.676, 1.359, 4.714], [8.99, 10.362, 1.573], [10.886, 7.904, 6.875], [10.278, 2.933, 4.213], [6.749, 6.99, 8.515], [6.454, 3.809, 3.94], [8.883, 4.352, 9.787], [1.87, 11.643, 4.312], [4.792, 3.217, 0.51], [5.585, 0.489, 2.355], [1.708, 2.292, 10.191], [4.954, 9.976, 10.273]], "Ge": [[2.812, 8.24, 4.221], [11.53, 3.111, 1.365], [12.67, 11.499, 8.741], [10.37, 0.751, 8.679], [9.155, 9.941, 9.933], [0.694, 0.53, 7.149], [11.15, 8.408, 13.054], [10.339, 4.03, 13.129], [5.215, 7.024, 12.657], [4.073, 1.653, 10.376], [13.522, 7.85, 9.761], [8.829, 8.284, 8.126], [11.703, 13.272, 3.052], [4.323, 10.737, 0.688], [2.433, 12.681, 8.146], [5.54, 8.472, 1.014], [11.738, 6.037, 12.777], [0.737, 2.783, 8.045], [4.664, 0.103, 8.549], [12.335, 5.768, 10.351], [11.416, 11.92, 5.174], [0.795, 12.139, 0.342], [2.298, 7.512, 9.853], [2.254, 11.117, 1.992], [1.425, 0.795, 13.49], [8.151, 3.781, 12.016], [0.964, 8.823, 6.257], [12.877, 9.292, 11.598], [10.744, 12.406, 12.475], [2.152, 3.751, 3.225], [3.906, 1.206, 12.863], [2.197, 4.538, 7.23], [3.762, 8.92, 8.492], [6.418, 1.462, 6.686], [4.709, 6.899, 2.876], [11.301, 10.869, 10.593], [13.531, 1.167, 3.493], [5.836, 4.603, 12.451], [12.109, 12.009, 0.917], [10.082, 0.824, 11.25], [1.088, 10.803, 12.022], [3.384, 10.035, 12.168], [4.931, 4.03, 10.242], [1.567, 0.265, 4.96], [0.985, 12.212, 10.051], [12.077, 13.272, 7.188], [12.79, 9.215, 7.802], [2.842, 5.179, 9.545], [0.419, 2.591, 1.508], [11.32, 9.742, 1.4], [12.195, 8.68, 3.386]], "Se": [[11.545, 2.685, 11.547], [6.823, 6.131, 3.587], [3.494, 5.063, 1.543], [13.614, 5.739, 0.509], [8.548, 11.613, 13.121], [6.48, 8.08, 10.898], [10.051, 1.296, 2.326], [0.254, 0.587, 11.209], [7.832, 1.399, 11.85], [8.488, 13.571, 7.414], [12.399, 2.517, 5.156], [10.171, 3.094, 8.094], [6.772, 2.548, 1.839], [3.946, 10.489, 4.941], [7.539, 10.056, 6.701], [1.818, 8.761, 2.006], [10.637, 4.938, 2.773], [1.568, 4.346, 11.444], [4.477, 3.536, 5.359], [7.934, 8.238, 0.728], [5.963, 12.17, 9.965], [1.008, 5.872, 3.943], [2.852, 7.646, 12.286], [3.285, 1.201, 2.278], [8.251, 3.211, 5.425], [4.792, 7.239, 7.192], [5.678, 13.572, 4.774], [11.942, 5.718, 6.539], [9.971, 6.48, 10.024], [7.795, 11.392, 3.27], [6.731, 4.518, 8.568], [10.062, 8.325, 4.574], [5.461, 12.951, 0.133]]}}, "structure_relaxed_by_dft": {"cubic_cell_side_angstrom": 13.658, "positions_angstrom": {"Ga": [[12.668, 6.39, 2.604], [0.722, 6.292, 6.283], [13.27, 10.306, 4.889], [9.174, 10.599, 5.039], [12.433, 4.119, 8.459], [2.816, 10.475, 6.991], [7.891, 11.511, 8.594], [8.895, 9.186, 12.217], [3.565, 1.315, 4.839], [8.978, 10.333, 1.571], [10.853, 7.857, 6.813], [10.219, 2.94, 4.147], [6.752, 6.965, 8.524], [6.42, 3.93, 4.12], [8.924, 4.337, 9.742], [1.817, 11.55, 4.377], [4.778, 3.207, 0.546], [5.608, 0.581, 2.481], [1.796, 2.317, 10.17], [5.085, 9.976, 10.371]], "Ge": [[2.651, 8.294, 4.046], [11.484, 3.046, 1.28], [12.678, 11.474, 8.737], [10.301, 0.703, 8.687], [9.167, 9.911, 9.897], [0.59, 0.505, 7.124], [11.138, 8.351, 13.002], [10.34, 4.018, 13.054], [5.185, 6.994, 12.69], [4.14, 1.632, 10.41], [13.608, 7.846, 9.616], [8.848, 8.212, 8.134], [11.646, 13.217, 3.022], [4.29, 10.771, 0.772], [2.432, 12.682, 8.068], [5.495, 8.474, 1.034], [11.774, 6.009, 12.707], [0.757, 2.716, 8.042], [4.701, 0.041, 8.579], [12.389, 5.779, 10.274], [11.315, 11.907, 5.182], [0.778, 12.14, 0.284], [2.431, 7.584, 9.764], [2.175, 11.183, 2.006], [1.398, 0.775, 13.39], [8.166, 3.785, 11.964], [1.206, 8.739, 6.289], [12.919, 9.197, 11.533], [10.709, 12.319, 12.432], [2.059, 3.735, 3.178], [3.919, 1.163, 12.909], [2.19, 4.5, 7.22], [3.974, 9.051, 8.498], [6.337, 1.429, 6.94], [4.569, 6.947, 2.872], [11.328, 10.787, 10.563], [13.47, 1.116, 3.396], [5.836, 4.579, 12.465], [12.071, 11.974, 0.881], [10.078, 0.777, 11.255], [1.105, 10.742, 11.992], [3.438, 10.054, 12.192], [5.012, 3.996, 10.216], [1.451, 0.209, 4.947], [1.064, 12.127, 9.995], [11.987, 13.222, 7.211], [12.757, 9.239, 7.649], [3.015, 5.231, 9.458], [0.387, 2.571, 1.433], [11.32, 9.703, 1.388], [12.124, 8.635, 3.429]], "Se": [[11.563, 2.616, 11.503], [6.604, 6.257, 3.854], [3.433, 5.091, 1.525], [0.006, 5.896, 0.478], [8.493, 11.565, 13.098], [6.5, 7.97, 10.929], [9.981, 1.253, 2.292], [0.3, 0.569, 11.13], [7.827, 1.387, 11.826], [8.406, 13.557, 7.368], [12.357, 2.491, 5.076], [10.227, 3.052, 8.08], [6.724, 2.713, 1.985], [3.993, 10.444, 4.822], [7.458, 10.025, 6.704], [1.665, 8.838, 1.848], [10.633, 4.918, 2.681], [1.661, 4.441, 11.344], [4.127, 3.616, 5.471], [7.881, 8.199, 0.803], [6.06, 12.205, 10.065], [1.061, 5.958, 3.892], [2.841, 7.654, 12.246], [3.311, 1.298, 2.396], [8.274, 3.303, 5.479], [4.83, 7.263, 7.174], [5.601, 13.608, 4.902], [11.989, 5.683, 6.493], [9.995, 6.474, 9.989], [7.792, 11.435, 3.25], [6.766, 4.485, 8.523], [9.935, 8.251, 4.526], [5.488, 12.999, 0.242]]}}, "run_times": ["melt and quench on a learned NEP in LAMMPS, and an anneal on PET-MAD-S 1.6, 6 runs (96 to 104 atoms): 1,112 to 1,477 s each on 4 vCPUs (AMD EPYC).", "r²SCAN+rVV10 relaxation in VASP, 6 runs (96 to 104 atoms): 338 to 1,076 s each on 16 vCPUs (AMD EPYC, Intel Xeon).", "r²SCAN response to a field in VASP, 2 runs (96 to 104 atoms): 1,739 to 1,759 s each on 16 vCPUs (AMD EPYC, Intel Xeon).", "r²SCAN+rVV10 force constants in VASP, 2 runs (96 to 104 atoms): 548 to 562 s each on 16 vCPUs (AMD EPYC).", "r²SCAN+rVV10 elastic constants in VASP, 6 runs (96 to 104 atoms): 544 to 1,408 s each on 16 vCPUs (AMD EPYC).", "HSE06 levels in VASP, 4 runs (96 to 104 atoms): 153 to 212 s each on 16 vCPUs (AMD EPYC).", "r²SCAN optical spectrum in VASP, 4 runs (96 to 104 atoms): 451 to 961 s each on 16 vCPUs (AMD EPYC, Intel Xeon).", "r²SCAN response to a field in VASP, with no result, 2 runs: 96 to 98 s each on 16 vCPUs (AMD EPYC, Intel Xeon)."]}